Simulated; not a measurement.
{"formula": "B4C", "space_group": "R-3m", "property": "the bulk modulus, at the volume where the RPA's energy is least", "method": {"name": "the RPA on the bulk modulus, starting from the crystal as relaxed in r²SCAN", "program": "VASP 6.6.1; our DFT code", "by_quantity": ["bulk modulus: RPA"], "in_general": "Exact exchange plus correlation in the random-phase approximation (RPA), on r²SCAN's orbitals, at five volumes, without vibrations. The ground state's own method gives the curve's shape. Against measurements listed by Goldzak et al. (2022) and Levämäki et al. (2014), it missed on average by 2% for seven simple insulators, 4% for ten nonmagnetic transition metals and 7% for five soft metals. r²SCAN missed by 3, 8 and 6%. VASP gives the exchange and correlation energies, or our DFT code for a soft metal, and in a check the other repeats them. Our own scripts choose the cells, combine and extrapolate the runs, and fit the curve.", "caveats": ["The error is judged from the energies' scatter and their changes with the settings, and from the error of the volume, on which a modulus depends steeply. It leaves out the RPA's own error.", "This is the ideal B₁₂(CCC) structure that was first published. Real boron carbide has mostly B₁₁C icosahedra and C–B–C chains, and a model of that is calculated apart."]}, "notes": ["VASP calculated the energy by the RPA, with exact exchange, on r²SCAN's orbitals, at 6.04, 6.67, 7.37, 8.15 and 9.01 Å³ per atom. The cell's shape changes as it does under a slight pressure in r²SCAN. At each volume, r²SCAN relaxed the atoms.", "The error is judged from the energies' scatter and their changes with the settings, and from the error of the volume, on which a modulus depends steeply. It leaves out the RPA's own error. The calculations went as far as 27 k-points."], "values": {"bulk_modulus_by_the_RPA_in_GPa": 234}, "structure": {"cell": {"a": 5.632, "c": 12.076}, "sites": [["B", "18h", 0.1079, 0.8921, 0.3861], ["B", "18h", 0.166, 0.834, 0.1404], ["C", "3a", 0, 0, 0], ["C", "6c", 0, 0, 0.1098]], "relaxed_in": "r²SCAN", "starting_structure": "a calculated one from the Materials Project"}, "notes_on_the_results": {"notes": ["Bulk modulus by the RPA: 234 ± 11 GPa, at zero pressure and without vibrations. That is at 7.37 Å³ per atom, where its energy is least.", "From the same cells r²SCAN gives 234 GPa, at its own 7.37 Å³ per atom.", "At those volumes the RPA's energy lies 239, 56, 0, 52 and 192 meV per atom above the lowest of them, and r²SCAN's figures are 239, 57, 0, 51 and 192.", "r²SCAN's curve is scaled and tilted to fit the RPA's energies, which scatter about it by 0.7 meV per atom. The symmetry is kept, so nothing here tests whether the crystal is stable."], "on_the_method": {"uncertainty_of_the_calculation": {"bulk modulus": "11 GPa"}}}, "run_times": {"this_calculation": ["Our DFT code, r²SCAN relaxation in a fixed cell, 7 runs (15 atoms, 7×7×7 k-mesh): from 5 s (4 steps) to 17 s (2 steps) on 16 vCPUs, summing to 62 s."]}}